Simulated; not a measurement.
{"series": "Reductive elimination of H–X from ZnHX, in the gas", "what_changes": "the ligand X", "about": "These values are gathered from the members' own records, and the series may have further members that aren't given here. A pair of members is compared in the methods that have both. The methods disagree on it if two put it in opposite orders, each by more than any stated margin, and it's otherwise too close to tell if one is within that margin. Signs are counted likewise. A percentage is null where the mean size is within the margin. Agreement between methods doesn't show that they're right.", "quantities": [{"quantity": "the reaction's enthalpy at 298 K, in kJ/mol", "methods_and_checks": ["Single points, in Gaussian bases, on PBE0-D3(BJ) structures, with shared vibrational and spin–orbit terms. CCSD(T) is in a triple-zeta basis, with MP2's correction to quadruple zeta. A member may never have been made. The check that follows covers only the members that are marked as within it. On 16 measured enthalpies of reductive elimination (of H2, CH4, SiH4 or a halogen, mostly from groups 13 and 14), ωB97M-V is off by a mean of 11 kJ/mol (3.7%), and passes the marks that were set beforehand."], "members": [{"member": "ZnH2 (X = H)", "note": "In ωB97M-V, the saddle is a mixture of spins (⟨S²⟩ is 1.00, against 0.00 for a pure singlet), and its energy isn't corrected for that. Its own record has more doubts.", "ωB97M-V": -6.3, "PBE0-D3(BJ)": -6.5, "r²SCAN-D4": 5.0, "ωB97M(2)": -7.1, "CCSD(T)": -8.4}, {"member": "ZnHMe (X = Me)", "ωB97M-V": -34.9, "PBE0-D3(BJ)": -34.3, "r²SCAN-D4": -20.0, "ωB97M(2)": -33.1, "CCSD(T)": -27.0}, {"member": "ZnHEt (X = Et)", "ωB97M-V": -47.3, "PBE0-D3(BJ)": -46.0, "r²SCAN-D4": -31.1, "ωB97M(2)": -44.6, "CCSD(T)": -36.2}, {"member": "ZnH(nPr) (X = nPr, propyl)", "ωB97M-V": -44.7, "PBE0-D3(BJ)": -43.3, "r²SCAN-D4": -28.1, "ωB97M(2)": -41.2, "CCSD(T)": -32.0}, {"member": "ZnH(iPr) (X = iPr, isopropyl)", "ωB97M-V": -56.2, "PBE0-D3(BJ)": -54.3, "r²SCAN-D4": -38.8, "ωB97M(2)": -52.4, "CCSD(T)": -43.2}, {"member": "ZnH(iBu) (X = iBu, isobutyl)", "ωB97M-V": -41.3, "PBE0-D3(BJ)": -40.0, "r²SCAN-D4": -24.4, "ωB97M(2)": -37.0, "CCSD(T)": -26.6}, {"member": "ZnH(tBu) (X = tBu, tert-butyl)", "ωB97M-V": -60.8, "PBE0-D3(BJ)": -58.4, "r²SCAN-D4": -42.2, "ωB97M(2)": -55.7, "CCSD(T)": -45.6}, {"member": "ZnH(CF3) (X = CF3, trifluoromethyl)", "note": "The DFT code warned of the saddle in ωB97M-V (changed spin), so that method's value is less sure. Its own record has more doubts.", "ωB97M-V": -40.1, "PBE0-D3(BJ)": -44.4, "r²SCAN-D4": -25.4, "ωB97M(2)": -41.6, "CCSD(T)": -40.1}, {"member": "ZnH(vinyl) (X = vinyl, vinyl)", "note": "In ωB97M-V, the saddle is a mixture of spins (⟨S²⟩ is 0.96, against 0.00 for a pure singlet), and its energy isn't corrected for that.", "ωB97M-V": -30.6, "PBE0-D3(BJ)": -29.4, "r²SCAN-D4": -13.6, "ωB97M(2)": -27.2, "CCSD(T)": -21.8}, {"member": "ZnHPh (X = Ph)", "note": "In ωB97M-V, the saddle is a mixture of spins (⟨S²⟩ is 0.77, against 0.00 for a pure singlet), and its energy isn't corrected for that. Its own record has more doubts.", "ωB97M-V": -35.1, "PBE0-D3(BJ)": -33.6, "r²SCAN-D4": -17.8, "ωB97M(2)": -28.9, "CCSD(T)": -20.9}, {"member": "ZnH(SiH3) (X = SiH3, silyl)", "note": "In ωB97M-V, the saddle is a mixture of spins (⟨S²⟩ is 0.65, against 0.00 for a pure singlet), and its energy isn't corrected for that.", "ωB97M-V": -2.0, "PBE0-D3(BJ)": 6.5, "r²SCAN-D4": 16.2, "ωB97M(2)": -3.2, "CCSD(T)": -2.0}, {"member": "ZnH(SiMe3) (X = SiMe3, trimethylsilyl)", "ωB97M-V": -21.7, "PBE0-D3(BJ)": -13.2, "r²SCAN-D4": -4.0, "ωB97M(2)": -20.0, "CCSD(T)": -14.8}, {"member": "ZnHF (X = F)", "ωB97M-V": 65.2, "PBE0-D3(BJ)": 61.3, "r²SCAN-D4": 86.8, "ωB97M(2)": 67.0, "CCSD(T)": 64.9}, {"member": "ZnHCl (X = Cl)", "note": "The DFT code warned of the saddle in ωB97M-V (changed spin), so that method's value is less sure. Its own record has more doubts.", "ωB97M-V": 116.7, "PBE0-D3(BJ)": 117.5, "r²SCAN-D4": 135.3, "ωB97M(2)": 117.0, "CCSD(T)": 117.4}, {"member": "ZnHBr (X = Br)", "note": "The DFT code warned of the saddle in ωB97M-V (changed spin), so that method's value is less sure. Its own record has more doubts.", "ωB97M-V": 128.8, "PBE0-D3(BJ)": 131.1, "r²SCAN-D4": 146.6, "ωB97M(2)": 133.4, "CCSD(T)": 131.3}, {"member": "ZnHI (X = I)", "note": "In ωB97M-V, the saddle is a mixture of spins (⟨S²⟩ is 0.31, against 0.00 for a pure singlet), and its energy isn't corrected for that.", "ωB97M-V": 131.7, "PBE0-D3(BJ)": 135.6, "r²SCAN-D4": 149.3, "ωB97M(2)": 137.1, "CCSD(T)": 133.0}, {"member": "ZnH(NH2) (X = NH2, amido)", "note": "In ωB97M-V, the saddle is a mixture of spins (⟨S²⟩ is 0.15, against 0.00 for a pure singlet), and its energy isn't corrected for that.", "ωB97M-V": 2.0, "PBE0-D3(BJ)": 0.8, "r²SCAN-D4": 20.6, "ωB97M(2)": 6.0, "CCSD(T)": 9.7}, {"member": "ZnH(NHtBu) (X = NHtBu, tert-butylamido)", "note": "In ωB97M-V, the saddle is a mixture of spins (⟨S²⟩ is 0.20, against 0.00 for a pure singlet), and its energy isn't corrected for that.", "ωB97M-V": 1.5, "PBE0-D3(BJ)": 1.1, "r²SCAN-D4": 22.5, "ωB97M(2)": 9.4, "CCSD(T)": 18.9}, {"member": "ZnH(NMe2) (X = NMe2, dimethylamido)", "note": "In ωB97M-V, the saddle is a mixture of spins (⟨S²⟩ is 0.26, against 0.00 for a pure singlet), and its energy isn't corrected for that.", "ωB97M-V": -6.8, "PBE0-D3(BJ)": -6.0, "r²SCAN-D4": 15.4, "ωB97M(2)": 0.6, "CCSD(T)": 7.6}, {"member": "ZnH(NEtMe) (X = NEtMe, ethylmethylamido)", "note": "In ωB97M-V, the saddle is a mixture of spins (⟨S²⟩ is 0.26, against 0.00 for a pure singlet), and its energy isn't corrected for that.", "ωB97M-V": -2.6, "PBE0-D3(BJ)": -1.8, "r²SCAN-D4": 20.6, "ωB97M(2)": 5.3, "CCSD(T)": 14.3}, {"member": "ZnH(NEt2) (X = NEt2, diethylamido)", "note": "In ωB97M-V, the saddle is a mixture of spins (⟨S²⟩ is 0.29, against 0.00 for a pure singlet), and its energy isn't corrected for that.", "ωB97M-V": 1.7, "PBE0-D3(BJ)": 2.5, "r²SCAN-D4": 25.8, "ωB97M(2)": 10.1, "CCSD(T)": 20.5}, {"member": "ZnH(NiPr2) (X = NiPr2, diisopropylamido)", "note": "In ωB97M-V, the saddle is a mixture of spins (⟨S²⟩ is 0.31, against 0.00 for a pure singlet), and its energy isn't corrected for that.", "ωB97M-V": 1.9, "PBE0-D3(BJ)": 3.0, "r²SCAN-D4": 26.0, "ωB97M(2)": 12.3, "CCSD(T)": 25.3}, {"member": "ZnH(hmds) (X = hmds, bis(trimethylsilyl)amido)", "note": "In ωB97M-V, the saddle is a mixture of spins (⟨S²⟩ is 0.21, against 0.00 for a pure singlet), and its energy isn't corrected for that.", "ωB97M-V": 28.1, "PBE0-D3(BJ)": 28.8, "r²SCAN-D4": 50.1, "ωB97M(2)": 38.0, "CCSD(T)": 50.8}, {"member": "ZnH(OH) (X = OH, hydroxo)", "note": "The DFT code warned of the saddle in ωB97M-V (changed spin), so that method's value is less sure. Its own record has more doubts.", "ωB97M-V": 27.9, "PBE0-D3(BJ)": 25.6, "r²SCAN-D4": 49.5, "ωB97M(2)": 32.6, "CCSD(T)": 33.3}, {"member": "ZnH(OMe) (X = OMe, methoxo)", "ωB97M-V": 20.3, "PBE0-D3(BJ)": 19.0, "r²SCAN-D4": 43.0, "ωB97M(2)": 26.1, "CCSD(T)": 29.7}, {"member": "ZnH(OEt) (X = OEt, ethoxo)", "ωB97M-V": 23.5, "PBE0-D3(BJ)": 22.7, "r²SCAN-D4": 47.5, "ωB97M(2)": 29.9, "CCSD(T)": 35.6}, {"member": "ZnH(OiPr) (X = OiPr, isopropoxo)", "ωB97M-V": 25.2, "PBE0-D3(BJ)": 24.4, "r²SCAN-D4": 49.0, "ωB97M(2)": 32.6, "CCSD(T)": 39.7}, {"member": "ZnH(OtBu) (X = OtBu, tert-butoxo)", "ωB97M-V": 25.0, "PBE0-D3(BJ)": 23.8, "r²SCAN-D4": 48.4, "ωB97M(2)": 33.5, "CCSD(T)": 41.7}, {"member": "ZnH(OSiMe3) (X = OSiMe3, trimethylsiloxo)", "ωB97M-V": 48.5, "PBE0-D3(BJ)": 46.4, "r²SCAN-D4": 69.5, "ωB97M(2)": 56.6, "CCSD(T)": 64.6}, {"member": "ZnH(SH) (X = SH, sulfanyl)", "note": "In ωB97M-V, the saddle is a mixture of spins (⟨S²⟩ is 0.33, against 0.00 for a pure singlet), and its energy isn't corrected for that.", "ωB97M-V": 73.7, "PBE0-D3(BJ)": 77.4, "r²SCAN-D4": 93.5, "ωB97M(2)": 75.4, "CCSD(T)": 76.7}, {"member": "ZnH(SMe) (X = SMe, methanethiolato)", "note": "In ωB97M-V, the saddle is a mixture of spins (⟨S²⟩ is 0.30, against 0.00 for a pure singlet), and its energy isn't corrected for that.", "ωB97M-V": 58.8, "PBE0-D3(BJ)": 63.2, "r²SCAN-D4": 79.9, "ωB97M(2)": 61.6, "CCSD(T)": 64.5}], "agreement": {"margin": 4.0, "all methods": {"on_each_member's_sign": {"agree": 22, "disagree": 2, "too_close_to_tell": 7}, "on_each_pair's_order": {"agree": 421, "disagree": 6, "too_close_to_tell": 38}}, "PBE0-D3(BJ) against ωB97M-V": {"on_each_member's_sign": {"agree": 25, "disagree": 0, "too_close_to_tell": 6}, "on_each_pair's_order": {"agree": 432, "disagree": 0, "too_close_to_tell": 33}, "mean_difference": 0.948, "mean_absolute_difference_as_percent_of_the_mean_size": 5.5, "mean_absolute_difference_in_changes_between_members_as_percent_of_their_mean_size": 5.2}, "r²SCAN-D4 against ωB97M-V": {"on_each_member's_sign": {"agree": 22, "disagree": 2, "too_close_to_tell": 7}, "on_each_pair's_order": {"agree": 431, "disagree": 0, "too_close_to_tell": 34}, "mean_difference": 19.5, "mean_absolute_difference_as_percent_of_the_mean_size": 50.0, "mean_absolute_difference_in_changes_between_members_as_percent_of_their_mean_size": 6.4}, "ωB97M(2) against ωB97M-V": {"on_each_member's_sign": {"agree": 24, "disagree": 0, "too_close_to_tell": 7}, "on_each_pair's_order": {"agree": 429, "disagree": 0, "too_close_to_tell": 36}, "mean_difference": 4.59, "mean_absolute_difference_as_percent_of_the_mean_size": 12.3, "mean_absolute_difference_in_changes_between_members_as_percent_of_their_mean_size": 6.4}, "CCSD(T) against ωB97M-V": {"on_each_member's_sign": {"agree": 24, "disagree": 1, "too_close_to_tell": 6}, "on_each_pair's_order": {"agree": 424, "disagree": 3, "too_close_to_tell": 38}, "mean_difference": 10.0, "mean_absolute_difference_as_percent_of_the_mean_size": 26.1, "mean_absolute_difference_in_changes_between_members_as_percent_of_their_mean_size": 14.2}}}, {"quantity": "the saddle point's enthalpy over the separate reactants at 298 K, in kJ/mol", "methods_and_checks": ["Single points, in Gaussian bases, on PBE0-D3(BJ) structures, with shared vibrational and spin–orbit terms. CCSD(T) is in a triple-zeta basis, with MP2's correction to quadruple zeta. A member may never have been made. The check that follows covers only the members that are marked as within it. A check on 9 measured activation energies (of β-hydride elimination from alkyls of B, Al and Ga, and of the decay of SiH4, Si2H6 and GeH4) missed its marks, as only 5 gave a saddle in PBE0. With ωB97M-V added for such saddles, 9 of the same cases give one, and ωB97M-V is off by a mean of 10 kJ/mol (6.3%), and most on Si2H6, whose saddle lies under its products. Its changes between like molecules are 83% off, and too few are clear for a verdict."], "members": [{"member": "ZnH2 (X = H)", "note": "In ωB97M-V, the saddle is a mixture of spins (⟨S²⟩ is 1.00, against 0.00 for a pure singlet), and its energy isn't corrected for that. Its own record has more doubts.", "ωB97M-V": 335.6, "PBE0-D3(BJ)": 312.2, "r²SCAN-D4": 303.7, "ωB97M(2)": 338.8}, {"member": "ZnH(CF3) (X = CF3, trifluoromethyl)", "note": "The DFT code warned of the saddle in ωB97M-V (changed spin), so that method's value is less sure. The DFT code warned of the saddle in ωB97M(2) (changed spin), so that method's value is less sure. The DFT code warned of the saddle in r²SCAN-D4 (changed spin, unstable start), so that method's value is less sure.", "ωB97M-V": 319.5, "PBE0-D3(BJ)": 310.6, "r²SCAN-D4": 290.7, "ωB97M(2)": 329.0, "CCSD(T)": 314.0}, {"member": "ZnH(vinyl) (X = vinyl, vinyl)", "note": "In ωB97M-V, the saddle is a mixture of spins (⟨S²⟩ is 0.96, against 0.00 for a pure singlet), and its energy isn't corrected for that.", "ωB97M-V": 328.6, "PBE0-D3(BJ)": 300.7, "r²SCAN-D4": 287.6, "ωB97M(2)": 329.9}, {"member": "ZnHPh (X = Ph)", "note": "In ωB97M-V, the saddle is a mixture of spins (⟨S²⟩ is 0.77, against 0.00 for a pure singlet), and its energy isn't corrected for that. CCSD(T) is unsure for the saddle, whose T1 diagnostic is 0.057.", "ωB97M-V": 349.4, "PBE0-D3(BJ)": 325.1, "r²SCAN-D4": 308.9, "ωB97M(2)": 352.6, "CCSD(T)": 333.4}, {"member": "ZnH(SiH3) (X = SiH3, silyl)", "note": "In ωB97M-V, the saddle is a mixture of spins (⟨S²⟩ is 0.65, against 0.00 for a pure singlet), and its energy isn't corrected for that.", "ωB97M-V": 271.7, "PBE0-D3(BJ)": 253.9, "r²SCAN-D4": 248.3, "ωB97M(2)": 277.9, "CCSD(T)": 274.3}, {"member": "ZnHF (X = F)", "ωB97M-V": 281.7, "PBE0-D3(BJ)": 269.4, "r²SCAN-D4": 266.0, "ωB97M(2)": 285.9, "CCSD(T)": 274.3}, {"member": "ZnHCl (X = Cl)", "note": "The DFT code warned of the saddle in ωB97M-V (changed spin), so that method's value is less sure. The DFT code warned of the saddle in ωB97M(2) (changed spin), so that method's value is less sure. The DFT code warned of the saddle in r²SCAN-D4 (changed spin), so that method's value is less sure.", "ωB97M-V": 292.2, "PBE0-D3(BJ)": 272.4, "r²SCAN-D4": 268.9, "ωB97M(2)": 298.0, "CCSD(T)": 280.3}, {"member": "ZnHBr (X = Br)", "note": "The DFT code warned of the saddle in ωB97M-V (changed spin), so that method's value is less sure. The DFT code warned of the saddle in ωB97M(2) (changed spin), so that method's value is less sure. The DFT code warned of the saddle in r²SCAN-D4 (changed spin), so that method's value is less sure.", "ωB97M-V": 283.4, "PBE0-D3(BJ)": 260.2, "r²SCAN-D4": 256.5, "ωB97M(2)": 288.9, "CCSD(T)": 270.2}, {"member": "ZnHI (X = I)", "note": "In ωB97M-V, the saddle is a mixture of spins (⟨S²⟩ is 0.31, against 0.00 for a pure singlet), and its energy isn't corrected for that.", "ωB97M-V": 271.8, "PBE0-D3(BJ)": 245.3, "r²SCAN-D4": 240.7, "ωB97M(2)": 278.2, "CCSD(T)": 254.5}, {"member": "ZnH(NH2) (X = NH2, amido)", "note": "In ωB97M-V, the saddle is a mixture of spins (⟨S²⟩ is 0.15, against 0.00 for a pure singlet), and its energy isn't corrected for that.", "ωB97M-V": 281.7, "PBE0-D3(BJ)": 261.8, "r²SCAN-D4": 254.1, "ωB97M(2)": 285.0, "CCSD(T)": 262.7}, {"member": "ZnH(NHtBu) (X = NHtBu, tert-butylamido)", "note": "In ωB97M-V, the saddle is a mixture of spins (⟨S²⟩ is 0.20, against 0.00 for a pure singlet), and its energy isn't corrected for that.", "ωB97M-V": 271.9, "PBE0-D3(BJ)": 250.3, "r²SCAN-D4": 240.7, "ωB97M(2)": 272.6, "CCSD(T)": 250.3}, {"member": "ZnH(NMe2) (X = NMe2, dimethylamido)", "note": "In ωB97M-V, the saddle is a mixture of spins (⟨S²⟩ is 0.26, against 0.00 for a pure singlet), and its energy isn't corrected for that.", "ωB97M-V": 252.5, "PBE0-D3(BJ)": 229.7, "r²SCAN-D4": 218.4, "ωB97M(2)": 253.9, "CCSD(T)": 228.8}, {"member": "ZnH(NEtMe) (X = NEtMe, ethylmethylamido)", "note": "In ωB97M-V, the saddle is a mixture of spins (⟨S²⟩ is 0.26, against 0.00 for a pure singlet), and its energy isn't corrected for that.", "ωB97M-V": 258.1, "PBE0-D3(BJ)": 235.7, "r²SCAN-D4": 224.9, "ωB97M(2)": 259.5, "CCSD(T)": 234.4}, {"member": "ZnH(NEt2) (X = NEt2, diethylamido)", "note": "In ωB97M-V, the saddle is a mixture of spins (⟨S²⟩ is 0.29, against 0.00 for a pure singlet), and its energy isn't corrected for that.", "ωB97M-V": 265.6, "PBE0-D3(BJ)": 243.4, "r²SCAN-D4": 233.2, "ωB97M(2)": 267.7, "CCSD(T)": 241.7}, {"member": "ZnH(NiPr2) (X = NiPr2, diisopropylamido)", "note": "In ωB97M-V, the saddle is a mixture of spins (⟨S²⟩ is 0.31, against 0.00 for a pure singlet), and its energy isn't corrected for that.", "ωB97M-V": 269.2, "PBE0-D3(BJ)": 248.0, "r²SCAN-D4": 237.1, "ωB97M(2)": 270.9, "CCSD(T)": 245.6}, {"member": "ZnH(hmds) (X = hmds, bis(trimethylsilyl)amido)", "note": "In ωB97M-V, the saddle is a mixture of spins (⟨S²⟩ is 0.21, against 0.00 for a pure singlet), and its energy isn't corrected for that.", "ωB97M-V": 296.5, "PBE0-D3(BJ)": 276.0, "r²SCAN-D4": 268.1, "ωB97M(2)": 296.7, "CCSD(T)": 277.0}, {"member": "ZnH(OH) (X = OH, hydroxo)", "note": "The DFT code warned of the saddle in ωB97M-V (changed spin), so that method's value is less sure. The DFT code warned of the saddle in ωB97M(2) (changed spin), so that method's value is less sure. The DFT code warned of the saddle in r²SCAN-D4 (changed spin, unstable start), so that method's value is less sure.", "ωB97M-V": 282.3, "PBE0-D3(BJ)": 267.8, "r²SCAN-D4": 262.3, "ωB97M(2)": 284.6, "CCSD(T)": 269.4}, {"member": "ZnH(OMe) (X = OMe, methoxo)", "ωB97M-V": 266.0, "PBE0-D3(BJ)": 248.9, "r²SCAN-D4": 241.6, "ωB97M(2)": 265.9, "CCSD(T)": 252.3}, {"member": "ZnH(OEt) (X = OEt, ethoxo)", "ωB97M-V": 269.7, "PBE0-D3(BJ)": 252.6, "r²SCAN-D4": 246.1, "ωB97M(2)": 269.0, "CCSD(T)": 255.3}, {"member": "ZnH(OiPr) (X = OiPr, isopropoxo)", "ωB97M-V": 272.4, "PBE0-D3(BJ)": 255.7, "r²SCAN-D4": 248.8, "ωB97M(2)": 271.3, "CCSD(T)": 258.0}, {"member": "ZnH(OtBu) (X = OtBu, tert-butoxo)", "ωB97M-V": 271.9, "PBE0-D3(BJ)": 255.2, "r²SCAN-D4": 248.4, "ωB97M(2)": 269.9, "CCSD(T)": 256.9}, {"member": "ZnH(OSiMe3) (X = OSiMe3, trimethylsiloxo)", "ωB97M-V": 289.7, "PBE0-D3(BJ)": 273.9, "r²SCAN-D4": 268.7, "ωB97M(2)": 290.2, "CCSD(T)": 276.8}, {"member": "ZnH(SH) (X = SH, sulfanyl)", "note": "In ωB97M-V, the saddle is a mixture of spins (⟨S²⟩ is 0.33, against 0.00 for a pure singlet), and its energy isn't corrected for that.", "ωB97M-V": 283.2, "PBE0-D3(BJ)": 259.3, "r²SCAN-D4": 253.6, "ωB97M(2)": 288.5, "CCSD(T)": 266.9}, {"member": "ZnH(SMe) (X = SMe, methanethiolato)", "note": "In ωB97M-V, the saddle is a mixture of spins (⟨S²⟩ is 0.30, against 0.00 for a pure singlet), and its energy isn't corrected for that.", "ωB97M-V": 265.6, "PBE0-D3(BJ)": 242.2, "r²SCAN-D4": 235.1, "ωB97M(2)": 269.2, "CCSD(T)": 246.1}], "agreement": {"margin": 4.0, "all methods": {"on_each_member's_sign": {"agree": 24, "disagree": 0}, "on_each_pair's_order": {"agree": 208, "disagree": 11, "too_close_to_tell": 57}}, "PBE0-D3(BJ) against ωB97M-V": {"on_each_member's_sign": {"agree": 24, "disagree": 0}, "on_each_pair's_order": {"agree": 227, "disagree": 1, "too_close_to_tell": 48}, "mean_difference": -20.0, "mean_absolute_difference_as_percent_of_the_mean_size": 7.0, "mean_absolute_difference_in_changes_between_members_as_percent_of_their_mean_size": 19.6}, "r²SCAN-D4 against ωB97M-V": {"on_each_member's_sign": {"agree": 24, "disagree": 0}, "on_each_pair's_order": {"agree": 229, "disagree": 0, "too_close_to_tell": 47}, "mean_difference": -28.2, "mean_absolute_difference_as_percent_of_the_mean_size": 9.9, "mean_absolute_difference_in_changes_between_members_as_percent_of_their_mean_size": 26.4}, "ωB97M(2) against ωB97M-V": {"on_each_member's_sign": {"agree": 24, "disagree": 0}, "on_each_pair's_order": {"agree": 225, "disagree": 0, "too_close_to_tell": 51}, "mean_difference": 2.66, "mean_absolute_difference_as_percent_of_the_mean_size": 1.0, "mean_absolute_difference_in_changes_between_members_as_percent_of_their_mean_size": 12.2}, "CCSD(T) against ωB97M-V": {"on_each_member's_sign": {"agree": 22, "disagree": 0}, "on_each_pair's_order": {"agree": 179, "disagree": 4, "too_close_to_tell": 48}, "mean_difference": -15.6, "mean_absolute_difference_as_percent_of_the_mean_size": 5.6, "mean_absolute_difference_in_changes_between_members_as_percent_of_their_mean_size": 34.0}}}]}